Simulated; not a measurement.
{"formula": "C28H26Mn2N4O10", "space_group": "P-1", "property": "Bader charges", "method": {"name": "r²SCAN+rVV10, with Bader's analysis of the density", "program": "our DFT code", "known_error": "In our tests on over 100 crystals, our DFT code's and VASP's mean charges of an element differed by 0.01 e in the median, and by about 0.3 e at most, in perchlorates, where our DFT code's match a calculation with all the electrons."}, "notes": ["Sites are numbered by element in the order of the structure's list, and are given only where an element's atoms differ by 0.05 e or more.", "A Bader charge is not an oxidation state: in a salt it's usually smaller, and in an alloy it also counts how the atoms share the space.", "Our own script averages the atoms' charges, and gives any maximum of the density on a bond between two like atoms of a non-metal or metalloid to those atoms.", "The remaining notes are on the crystal's structure and ground state.", "Without a U, the gap in r²SCAN+rVV10 of a compound with moments on an open d shell can be several times too narrow.", "r²SCAN+rVV10 can choose the wrong magnetic order, or give one to a crystal that really has none."], "caution": "The crystal's structure or ground state is in some doubt; see the notes after the results.", "structure": {"cell": {"a": 7.525, "b": 9.782, "c": 10.409, "alpha": 77.48, "beta": 67.97, "gamma": 67.88}, "sites": [["N", "2i", 0.1022, 0.0763, 0.1817], ["N", "2i", 0.3926, 0.8396, 0.0638], ["H", "2i", 0.0795, 0.8169, 0.6404], ["H", "2i", 0.167, 0.5847, 0.025], ["H", "2i", 0.1004, 0.206, 0.8543], ["H", "2i", 0.1364, 0.4902, 0.6725], ["H", "2i", 0.1565, 0.3711, 0.4172], ["H", "2i", 0.1613, 0.0825, 0.4812], ["H", "2i", 0.265, 0.5933, 0.7641], ["H", "2i", 0.3081, 0.5081, 0.5052], ["H", "2i", 0.2925, 0.4149, 0.1644], ["H", "2i", 0.314, 0.0221, 0.7653], ["H", "2i", 0.38, 0.9517, 0.4539], ["H", "2i", 0.4337, 0.2091, 0.3266], ["H", "2i", 0.4127, 0.369, 0.9109], ["Mn", "2i", 0.2645, 0.8682, 0.2862], ["C", "2i", 0.0484, 0.6706, 0.3841], ["C", "2i", 0.0431, 0.8079, 0.7525], ["C", "2i", 0.091, 0.6779, 0.9655], ["C", "2i", 0.0743, 0.4236, 0.5145], ["C", "2i", 0.0603, 0.2031, 0.9657], ["C", "2i", 0.1445, 0.683, 0.822], ["C", "2i", 0.1542, 0.0809, 0.0425], ["C", "2i", 0.2216, 0.4371, 0.5754], ["C", "2i", 0.313, 0.9484, 0.9772], ["C", "2i", 0.3732, 0.2896, 0.6047], ["C", "2i", 0.3756, 0.934, 0.8355], ["C", "2i", 0.4017, 0.3102, 0.1265], ["C", "2i", 0.4809, 0.197, 0.2165], ["C", "2i", 0.4686, 0.2863, 0.987], ["O", "2i", 0.0502, 0.7815, 0.431], ["O", "2i", 0.1468, 0.6372, 0.2632], ["O", "2i", 0.2472, 0.9892, 0.4387], ["O", "2i", 0.389, 0.1772, 0.5564], ["O", "2i", 0.4755, 0.2912, 0.6776]], "relaxed_in": "r²SCAN+rVV10", "starting_structure": "a measured one from the Crystallography Open Database"}, "values": {"mean_charges_e": {"N": -1.36, "H": 0.17, "Mn": 1.54, "C": 0.39, "O": -1.29}, "charges_of_unlike_sites_e": {"H1": 0.13, "H2": 0.09, "H3": 0.1, "H4": 0.04, "H5": 0.03, "H6": 0.65, "H7": 0.08, "H8": 0.05, "H9": 0.11, "H10": 0.1, "H11": 0.65, "H12": 0.12, "H13": 0.09, "C1": 1.69, "C2": 0.53, "C3": -0.02, "C4": 0.04, "C5": -0.01, "C6": -0.03, "C7": 0.53, "C8": -0.02, "C9": 0.53, "C10": 1.71, "C11": -0.03, "C12": -0.04, "C13": -0.03, "C14": 0.54}, "mean_basin_volumes_Å3": {"N": 13.7, "H": 5.4, "Mn": 11.4, "C": 9.3, "O": 16.7}}, "ground_state": {"method": "r²SCAN+rVV10", "program": "our DFT code", "energy_above_hull_meV_per_atom": 168, "magnetic_order": "ferromagnetic", "kind_of_order_is_decided_in_this_method": false}, "notes_on_the_results": {"notes": ["The remaining notes are on the crystal's structure and ground state.", "The magnetic order is undecided, since the lowest states are too close to rank with confidence."]}, "run_times": {"this_property": ["Our DFT code, r²SCAN+rVV10 single point with Bader charges (70 atoms, 80 k-points, spin-polarised): 3.0 min on 16 vCPUs (AMD EPYC)."]}}